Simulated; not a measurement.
{"formula": "LiScO2", "space_group": "I4_1/amd", "property": "point defect", "of": {"defect": "F on O's site"}, "method": {"name": "HSE06 supercell at one k-point, with the atoms held where r²SCAN left them after a search in PBEsol, and corrected for its size", "program": "VASP 6.6.1, with our DFT code for the band gap and the permittivities, and pydefect 0.10.1 for the correction"}, "notes": ["Charges from +1 to −1 were calculated, in a supercell of 96 atoms whose images lie 10.0 Å apart. There, at one mean-value k-point, away from Γ, VASP relaxed ten defect structures with PBEsol, and then, with r²SCAN, the best at each charge that the defect held. A relaxation stops, often at its first step in the second functional, once it is predicted to gain under 4 meV more in the first or 8 meV in the second, and that gain is counted. One that runs out of steps may have up to 50 meV left. The size correction (after Kumagai and Oba) uses a static permittivity of 17 to 35 by axis.", "Only the nearest neighbours are listed, so longer bonds may be left out.", "The remaining notes are on the crystal's structure and ground state.", "The gap in r²SCAN is typically 20 to 30% too narrow, by our tests."], "caution": "Some of these results are doubtful; see the notes after them.", "values": {"host_band_gap_eV": 5.75, "stable_charges": [1, 0], "further_charges_may_be_stable": true, "transition_levels": [{"charges": "+1/0", "above_valence_band_eV": null, "below_conduction_band_eV": null}]}, "structure": {"origin_choice": 2, "cell": {"a": 4.18, "c": 9.277}, "sites": [["Li", "4a", 0, 0.75, 0.125], ["Sc", "4b", 0, 0.25, 0.375], ["O", "8e", 0, 0.25, 0.1461]], "relaxed_in": "r²SCAN", "starting_structure": "a calculated one from the Materials Project"}, "ground_state": {"method": "r²SCAN", "program": "our DFT code", "energy_above_hull_meV_per_atom": 0, "magnetic_order": "none"}, "notes_on_the_results": {"notes": ["VASP then ran HSE06 on two of the defect's structures and on the perfect cell, with the atoms held. Those are the states that were stable in r²SCAN or might become so, and the hybrid hasn't tested any other charge. The valence-band top is the perfect cell's highest level, moved by r²SCAN's step from its k-point to the true top, and the gap of 5.8 eV is HSE06's by our DFT code.", "As the Fermi level rises through the gap, the defect's charge goes from +1 to 0. (+1/0) isn't settled: at a charge of 0, the study in r²SCAN, with self-interaction taken out, traps its electron, and the hybrid binds it less than that study does, and by under 0.6 eV if at all, on a structure from that study. It isn't known whether the defect can turn negative.", "Counting from the valence-band top, the study from r²SCAN's energies, in the same gap, has (+1/0) at 5.34 eV. That study's energy at a charge of 0 isn't plain r²SCAN's, whose self-interaction tends to spread a carrier. The trapped electron's energy is taken from its orbital, as calculated in the same structure without that carrier.", "At a charge of +1, it has 2 Li at 2.22 Å and 3 Sc at 2.21 to 2.26 Å, where O had 3 Li at 2.10 to 2.52 Å and 3 Sc at 2.11 Å (of which 1 Li is now 2.75 Å away).", "With self-interaction taken out, the study in r²SCAN traps an electron 0.41 eV from the conduction-band bottom, at a charge of 0. Methods can differ by half an eV or more on such a carrier, even on one structure.", "At a charge of −1 the extra electrons spread widely from each of the search's usual starting structures that settled in PBEsol, whose conduction band lies too low. So four distorted starting structures were relaxed again at a k-point where that band lies 0.10 eV higher. None gave a settled structure with those electrons localised in the gap. A DX centre isn't ruled out.", "These further numbers aren't settled. A state at a charge of 0 isn't counted, since a carrier is bound less than in r²SCAN with its self-interaction taken out. If it is counted, then by HSE06's own states, at +1 and 0, (+1/0) lies 0.02 eV inside the conduction band.", "No starting structure put a second electron into the first one's distortion, so a state with two may lie lower than any here, which would deepen its level or add one.", "HSE06 often makes so wide a gap too narrow, by a few tenths of an eV or, in the widest, by over 2 eV, so levels may lie further from one edge or both than is given, and one just inside the true gap may be missed.", "The remaining notes are on the crystal's structure and ground state.", "Learned potentials relaxed some other structures of this formula and put them higher, and DFT didn't calculate them, so one may still be lower."], "on_the_method": {"known_error": "Twenty donors' levels were 0.13 eV from measured ones on average, but the eight deeper than 0.1 eV were 0.3 off and the worst 1.2."}}, "run_times": {"this_property": ["Our DFT code, r²SCAN single point (8 atoms, 128 k-points): 4 s on 4 vCPUs (Intel Xeon 6975P-C).", "Our DFT code, HSE06 single point with band energies (8 atoms, 75 k-points, bands at 2 k-points): 14 s on 16 vCPUs (Intel Xeon).", "Our DFT code, r²SCAN single point with band energies (8 atoms, 245 k-points, bands at 4 k-points): 10 s on 4 vCPUs (Intel Xeon).", "Our DFT code, r²SCAN DFPT Γ-point phonons, permittivity and Born charges with their ground state (8 atoms, 128 k-points, further k-points of its own for the field's response): 22 s on 4 vCPUs (AMD EPYC).", "pydefect, finite-size charge corrections, 13 runs: 2 to 5 s each on 4 vCPUs (AMD EPYC), summing to 43 s.", "Its runs, timed or not, include those on the perfect crystal, and the semilocal search for the defect's structures."]}}